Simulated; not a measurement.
{"formula": "NaCa2LaS4", "space_group": "P2/m", "property": "electric field gradients and quadrupole couplings", "method": {"name": "r²SCAN", "program": "dft", "known_error": "In our tests on 74 crystals, 83 quadrupole couplings of various elements lay typically 10% from the measured ones, and within 25% four times in five, though small ones can be far off."}, "notes": ["The gradients are for atoms at rest. Vzz is the tensor's principal value of largest size. A coupling is the size of eQVzz/h, for the isotope's tabulated quadrupole moment Q (Stone, IAEA, INDC(NDS)-0833, 2021). A site's number counts its element's sites in the structure's order.", "The remaining notes are on the crystal's structure and ground state.", "The gap in r²SCAN is typically 20 to 30% too narrow, by our tests."], "caution": "Some of these results are doubtful; see the notes after them.", "structure": {"cell": {"a": 6.992, "b": 4.12, "c": 7.067, "beta": 108.66}, "sites": [["Na", "1a", 0, 0, 0], ["Ca", "1f", 0, 0.5, 0.5], ["Ca", "1g", 0.5, 0, 0.5], ["La", "1e", 0.5, 0.5, 0], ["S", "2m", 0.25, 0, 0.7461], ["S", "2n", 0.2595, 0.5, 0.2599]], "relaxed_in": "r²SCAN", "starting_structure": "a calculated one from the Alexandria database"}, "values": {"sites": {"Na": {"Vzz_1e21_V_per_m2": -0.051, "asymmetry": 0.26, "Vzz_axis": "at 50° to its shortest bond (to S)", "isotope": "23Na", "quadrupole_coupling_size_MHz": 0.129, "highest_NQR_line_MHz": 0.065}, "Ca1": {"Vzz_1e21_V_per_m2": -1.28, "asymmetry": 0.09, "isotope": "43Ca", "quadrupole_coupling_size_MHz": 1.26, "highest_NQR_line_MHz": 0.269}, "Ca2": {"Vzz_1e21_V_per_m2": -0.48, "asymmetry": 0.94, "isotope": "43Ca", "quadrupole_coupling_size_MHz": 0.478, "highest_NQR_line_MHz": 0.093}, "La": {"Vzz_1e21_V_per_m2": -6.63, "asymmetry": 0.06, "isotope": "139La", "quadrupole_coupling_size_MHz": 33.0, "highest_NQR_line_MHz": 7.07}, "S1": {"Vzz_1e21_V_per_m2": -1.25, "asymmetry": 0.13, "isotope": "33S", "quadrupole_coupling_size_MHz": 2.1, "highest_NQR_line_MHz": 1.05}, "S2": {"Vzz_1e21_V_per_m2": 0.2, "asymmetry": 0.49, "isotope": "33S", "quadrupole_coupling_size_MHz": 0.335, "highest_NQR_line_MHz": 0.174}}}, "ground_state": {"method": "r²SCAN", "program": "dft", "energy_above_hull_meV_per_atom": 23, "magnetic_order": "none"}, "notes_on_the_results": {"notes": ["Where the asymmetry is near 1, Vzz's sign and axis say little."]}, "run_times": {"this_property": ["r²SCAN single point with electric field gradients (8 atoms, 224 k-points): 19 s on 4 vCPUs (Intel Xeon)."]}}